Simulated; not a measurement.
{"formula": "Ba3TeO6", "space_group": "R-3", "property": "spin–orbit splittings at the band edges", "method": {"name": "r²SCAN with spin–orbit coupling", "program": "dft", "known_error": "In our tests on 11 semiconductors with no atom heavier than tellurium, r²SCAN's split-off energies were typically 5% under the measured ones (in Carrier and Wei, arXiv:cond-mat/0403409), while its gaps are usually too narrow, and its spin splittings have had only one test against measurement (Sakano et al., arXiv:1205.3005)."}, "notes": ["The bands, and so the gap, were made self-consistent with spin–orbit coupling, with no atom moved.", "The crystal has an inversion, which with time reversal keeps every level twofold, so no band's spins are split.", "Coordinates of k are in the reciprocal axes of the conventional cell.", "The remaining notes are on the crystal's structure and ground state.", "The gap in r²SCAN is typically 20 to 30% too narrow, by our tests."], "caution": "The crystal's structure or ground state is in some doubt; see the notes after the results.", "values": {"r²SCAN_gap_without_the_coupling_eV": 3.31, "r²SCAN_gap_with_the_coupling_eV": 3.31, "valence_top_at": "near k = (0.44, 0.56, 0.03)", "conduction_bottom_at": "Γ", "valence_spin_splitting_meV": 0, "valence_spin_splitting_coefficient_α_eV_Å": 0, "conduction_spin_splitting_meV": 0, "conduction_spin_splitting_coefficient_α_eV_Å": 0}, "structure": {"cell": {"a": 10.361, "c": 12.096}, "sites": [["Ba", "18f", 0.0352, 0.2686, 0.211], ["Te", "3a", 0, 0, 0], ["Te", "3b", 0, 0, 0.5], ["O", "18f", 0.0237, 0.1635, 0.9062], ["O", "18f", 0.0223, 0.1671, 0.4102]], "relaxed_in": "r²SCAN", "starting_structure": "a calculated one from the Alexandria database"}, "ground_state": {"method": "r²SCAN", "program": "dft", "energy_above_hull_meV_per_atom": 82, "magnetic_order": "none"}, "notes_on_the_results": {"notes": ["Without the coupling, neither edge is a threefold level that lies clear of the other bands, so no split-off energy is given.", "The remaining notes are on the crystal's structure and ground state.", "The crystal lies 82 meV per atom above another structure of this formula, one built by analogy with a form of Sr₃TeO₆, in space group P-1."]}, "run_times": {"this_property": ["r²SCAN+SOC single point with band energies (20 atoms, 32 k-points, with a search for the band edges over many further k-points): 13 s on 16 vCPUs (AMD EPYC)."]}}